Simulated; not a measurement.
{"formula": "MnNi6Ge", "space_group": "P4/mmm", "property": "optical response and colour of a metal", "method": {"name": "r²SCAN", "program": "dft", "known_error": "In our tests on 21 metals, its reflectance near 633 nm missed the measured one by 4 percentage points in the median, but by 19 to 28 in copper, TiN and AuAl₂, and in an earlier test by 38 in VN."}, "notes": ["The spectrum is that of independent particles, without local fields or spin–orbit coupling. The free electrons' damping isn't calculated, but taken as 0.1 eV. The transitions between bands are smeared by 0.1 eV, and their lifetimes, which would smooth peaks and dips, are left out.", "A reflectance is a flat surface's at normal incidence, and the colour is that of its mirror reflection in daylight. They and ε are means over polarisations. The film is free-standing and has that mean ε, and the sunlight is AM1.5G. The sphere is far smaller than the wavelength, and a value for a range is a mean over photon energy.", "These are the figures of the magnetic order that is given, and can change much with that order. The plasma energy and colour can be far off if the moments are false.", "The lowest plasmon is taken as the first energy at which ε₁ rises through zero with an ε₂ under 2, or under 5 if that zero is sharp. The strongest peak of energy loss can lie far higher. Over 8 eV ε₁ often grazes zero, so the plasmon can be many eV wide, and another zero could have counted. Its energy hasn't been tested against measurement.", "The remaining notes are on the crystal's structure and ground state.", "r²SCAN can give a metal moments that are too large, or that the real one lacks, and can choose the wrong order."], "values": {"unscreened_plasma_energy_of_free_electrons_eV": 4.64, "polarisation_of_plasmon_and_onset": "none, as they are those of the mean ε", "interband_onset_eV": null, "reflectance_percent": {"450 nm": 59, "550 nm": 65, "633 nm": 64, "650 nm": 64}, "permittivity_at_633_nm": {"ε1": -7.1, "ε2": 30}, "interband_ε2": {"0.5 eV": 56, "0.75 eV": 41, "1 eV": 40, "1.25 eV": 34, "1.5 eV": 32, "2 eV": 29, "3 eV": 13, "5 eV": 7.5}, "plasmonic_quality_−ε1/ε2_at_633_nm": 0.24, "colour_CIELAB": {"L*": 84, "a*": -2, "b*": 5, "C*": 5}, "sunlight_absorbed_by_an_opaque_piece_percent": 36, "daylight_through_a_10_nm_film_percent": 18, "absorption_of_a_small_sphere_in_water_um2_per_um3": {"400 to 700 nm": 14, "700 to 1350 nm": 4.0}, "mean_interband_ε2_from_800_to_2500_nm": 39}, "structure": {"cell": {"a": 5.009, "c": 3.548}, "sites": [["Mn", "1a", 0, 0, 0], ["Ni", "2f", 0, 0.5, 0], ["Ni", "4k", 0.2505, 0.2505, 0.5], ["Ge", "1c", 0.5, 0.5, 0]], "relaxed_in": "r²SCAN", "starting_structure": "a calculated one from the Alexandria database"}, "ground_state": {"method": "r²SCAN", "program": "dft", "energy_above_hull_meV_per_atom": 18, "magnetic_order": "ferromagnetic"}, "notes_on_the_results": {"notes": ["The free electrons' plasma energy is 4.64 eV (4.6 across c and 4.7 along c). The mean ε₁ first rises through zero at 1.41 eV, but with an ε₂ of 31 that is too damped to count as a plasmon. The lowest zero that is sharp, or has little loss, is the plasmon at 17.19 eV.", "The mean ε₂ of the transitions between bands is already over 1 at 0.3 eV, the lowest energy that is looked at, so no onset is given. A clear window, in which it stays under 1 just above the plasmon, is looked for only where the plasmon lies under 5 eV.", "At 633 nm, depending on the polarisation, it reflects 65% across c and 63% along c, a contrast of 2 points.", "The absorption of a small sphere of it in water has no strong, clear peak between 0.5 and 5 eV, but rises to 62 μm² per μm³ by 5 eV. The sphere's plasmon needs ε₁ near −3.5 and a small ε₂.", "From 1.37 eV to 1.68 eV, ε₁ is negative for one polarisation and positive for another. But to count as hyperbolic it has to be larger in size than ε₂ in both, and no such range is 0.05 eV wide. Within that stretch it comes nearest at 1.53 eV, where ε is 5.2 + 33i across c and −5.6 + 35i along c."]}, "run_times": {"this_property": ["r²SCAN single point with independent-particle optics (8 atoms, 980 k-points, 65 empty bands, spin-polarised): 59 min on 4 vCPUs (AMD EPYC)."]}}